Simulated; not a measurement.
{"property": "migration barrier, by several methods", "host": "In2O3", "host_structure": "bixbyite", "defect": "interstitial Ar", "charge": 0, "unpaired_electrons": 0, "definition": "The highest point of the lowest path that was found on which the guest can travel without end in at least one direction, counted from the defect's lowest form (a form is a relaxed local minimum), at a fixed charge and spin. As for diffusion in equilibrium, the path needn't pass through that form, though a guest that starts there has to get out of it first. The guest may take a host atom's site while that atom stays beside it (within 3.3 Å for the lowest form, unless the path has a lower one, and about 4.7 Å on the way, or 0.3 Å more in the larger cell). It leaves out the energy to form the defect, and any trapping at others. That path is r²SCAN's, for travel in all three dimensions. Only this charge was tried. It needn't be the stable one at a given Fermi level.", "in_every_method": "The structures are r²SCAN's, in fixed supercells on the host's r²SCAN lattice, and the other methods' values are at those. A method shares the doubts of those that it builds on. There is no zero-point, thermal or spin–orbit term, and the two functionals have no added dispersion term. The values are for supercells with no spin polarisation, and a state with opposite moments on two parts of the defect can be lower.", "check_against_measurements": "The only measured barriers of interstitials in oxides were of H, Li and He in TiO₂, SnO₂ and In₂O₃. The methods agreed far better with each other than with those. The search can miss a lower form or path, which no later method would mend, and a measured barrier can include trapping or be along a harder direction.", "methods": [{"method": "r²SCAN", "program": "dft", "how": "Plane-wave PAW DFT, on the host's r²SCAN lattice, with the supercell fixed and all atoms free. Forms were relaxed from many starts and joined by climbing-image elastic bands, in r²SCAN at 420 eV, in 80 sites with one mean-value k-point. The search then went on from its low forms and hops in 320 sites with one mean-value k-point. In all it took 117 relaxations and 58 bands in r²SCAN. r²SCAN's barrier is from single points on the deciding structures, at 520 eV with 2×2×2 k-points. Those runs were made earlier, and aren't among the times below.", "known_error": "It missed 5 measured barriers in oxides by 0.42 eV on average (at worst 1.16 too low).", "barrier_eV": 2.41}, {"method": "HSE06", "program": "dft", "how": "r²SCAN's value, plus the change from r²SCAN to HSE06 in self-consistent single points, in 80 sites at 520 eV with one mean-value k-point.", "known_error": "It missed 5 measured barriers in oxides by 0.44 eV on average (at worst 1.17 too low).", "doubts": ["Some of these results are doubtful; see the notes after them."], "barrier_eV": 2.48, "notes_on_the_results": {"doubts": ["r²SCAN's value in the smaller cell, where this and the later corrections are taken, differs from the larger cell's by 0.27 eV."]}}, {"method": "RPA+ on r²SCAN's orbitals", "program": "dft", "how": "r²SCAN's value, plus the change from r²SCAN to exact exchange with random-phase correlation and a local short-range correction, evaluated once on r²SCAN's orbitals. That is for the whole cell of 80 sites at 500 eV, without the cores' correlation, at the one k-point (½, ½, 0).", "known_error": "It missed 5 measured barriers in oxides by 0.47 eV on average (at worst 1.16 too low). Another k-point moved its change by up to 0.24 eV in a test with a small gap, and by 0.03 or less in four others.", "barrier_eV": 2.49, "each_run_with_its_scf": ["18.8 minutes on 32 vCPUs, with 20 GiB", "23.7 minutes on 32 vCPUs, with 20 GiB"]}, {"method": "RPA+ on HSE06's orbitals", "program": "dft", "how": "HSE06's value, plus the change from HSE06 to exact exchange with random-phase correlation and a local short-range correction, evaluated once on HSE06's orbitals. That is for the whole cell of 80 sites at 500 eV, without the cores' correlation, at the one k-point (½, ½, 0).", "known_error": "It missed 5 measured barriers in oxides by 0.47 eV on average (at worst 1.16 too low). Other k-points moved its change by up to 0.05 eV in five hops in Si and Ge.", "barrier_eV": 2.52, "each_run_with_its_scf": ["25.8 minutes on 32 vCPUs, with 27 GiB", "24.1 minutes on 32 vCPUs, with 27 GiB"]}, {"method": "CCSD(T) embedded in RPA+", "program": "dft", "how": "The value in RPA+ on HSE06's orbitals, plus the change when coupled cluster with singles, doubles and perturbative triples replaces it for a region around the defect, in the same cell and at the same k-point. It keeps about 8 to 11 virtual natural orbitals for each occupied one, with an MP2 correction for more. The rest of the crystal stays in RPA+.", "known_error": "It missed 5 measured barriers in oxides by 0.46 eV on average (at worst 1.13 too low). A larger region or more virtual orbitals moved it by up to 0.03 eV in five simple closed-shell hops.", "why_null": "It wasn't run, since a region of whole shells, with all the nearest neighbours of the atoms that change, would have over about 48 occupied orbitals, the limit that was set for these machines' memory.", "barrier_eV": null}], "structures": {"about": "r²SCAN's places in the smaller cell, in Å, of the atoms near the change, at the minimum and then at the saddle, where like atoms are paired by nearness. The saddle needn't lie beside the minimum, so the arrows needn't show a single hop, and an atom's periodic image may be nearer to the guest than the place that is shown.", "unit_cell_ang": [[10.157, 0.0, 0.0], [0.0, 10.157, 0.0], [0.0, 0.0, 10.157]], "supercell_ang": [[0.0, 10.157, 0.0], [10.157, 0.0, 0.0], [0.0, 0.0, -10.157]], "atoms": ["Ar 0.00 0.00 0.00 → -1.59 -1.64 0.06", "O -3.21 -2.32 -0.41 → -4.27 -1.47 0.13", "In -2.09 -1.10 0.96 → -2.99 -0.19 1.46", "In -4.38 -3.29 1.11 → -4.45 -3.21 1.20", "O -2.77 0.45 -0.34 → -2.89 0.77 -0.37", "In -3.97 -0.75 -1.80 → -4.09 -0.60 -1.75", "O -1.18 0.32 2.18 → -1.01 0.47 1.96", "O -3.29 -1.97 2.45 → -3.24 -1.91 2.63", "O -0.48 -2.31 1.83 → -0.12 -2.46 2.11", "In -1.83 -3.36 -1.83 → -1.56 -3.40 -2.03", "O -0.31 -2.18 -1.19 → 0.13 -2.43 -1.43", "O -5.46 0.86 1.96 → -5.24 0.78 1.93", "O 2.18 1.19 -0.32 → 1.84 0.81 -0.46", "In 1.11 -0.95 -2.09 → 1.18 -0.75 -1.82", "In 0.96 2.10 1.10 → 0.72 1.75 1.08", "O -5.46 0.39 -0.85 → -5.61 0.62 -0.88", "O -5.96 -1.89 1.82 → -6.05 -1.90 2.10", "In -6.87 -0.32 0.70 → -6.70 -0.42 0.71", "O -0.44 0.34 -2.78 → -0.47 0.36 -2.69", "O -3.21 0.37 4.32 → -3.17 0.39 4.23", "O -0.34 2.78 -0.45 → -0.37 2.77 -0.44", "In -4.74 -0.71 3.31 → -4.84 -0.84 3.54", "O -2.79 -1.96 -3.23 → -2.75 -1.91 -3.00", "O -5.43 -4.20 -0.48 → -5.37 -4.20 -0.45", "In 0.70 -3.28 0.32 → 0.82 -3.29 0.39", "In -4.33 1.82 0.41 → -4.46 2.08 0.32", "O 1.84 0.49 2.31 → 1.94 0.38 2.28", "O 2.32 -1.83 -0.49 → 2.45 -1.92 -0.33", "O -3.22 2.79 1.96 → -3.22 2.81 1.94", "In -1.79 1.79 -1.79 → -1.80 1.86 -1.81", "In -1.82 1.84 3.37 → -1.73 1.90 3.39", "O -0.85 -4.69 -0.39 → -0.84 -4.64 -0.40", "O -5.52 -1.85 -2.79 → -5.49 -1.80 -2.76", "In -1.80 -3.32 3.27 → -1.72 -3.29 3.25", "O -2.79 -4.63 1.85 → -2.79 -4.55 1.82"]}, "run_times": ["r²SCAN single point, in the DFT code, 2 runs (81 atoms): 11 s each on 16 vCPUs (AMD EPYC).", "HSE06 single point, in the DFT code, 2 runs (81 atoms): 28 to 45 s each on 16 vCPUs (AMD EPYC).", "RPA+ single point on r²SCAN's orbitals, in the DFT code, 2 runs (81 atoms): 1,129 to 1,424 s each on 32 vCPUs (AMD EPYC).", "RPA+ single point on HSE06's orbitals, in the DFT code, 2 runs (81 atoms): 1,444 to 1,550 s each on 32 vCPUs (AMD EPYC)."]}